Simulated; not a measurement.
{"formula": "Al2W3O12", "space_group": "Pbcn", "property": "relaxed structure and ground state", "method": {"name": "optB86b-vdW", "program": "VASP 6.6.1", "in_general": "The crystal is relaxed with density functional theory in VASP, a plane-wave PAW code, using optB86b-vdW, a nonlocal van der Waals functional, with spin. DFT starts from a learned potential's guess (PET-MAD or PET-OMat) where that lies near the starting structure, and from the starting structure too where the guess goes far. A few collinear magnetic orders are tried wherever a moment survives, and the relaxation keeps the starting symmetry unless such an order lowers it. All this is at 0 K, for perfectly ordered crystals, without zero-point energy, spin–orbit coupling or a Hubbard U. VASP gives the energies, forces and stresses, and our own optimiser moves the atoms and the cell, with the stress corrected for the finite cutoff."}, "structure": {"cell": {"a": 12.59, "b": 9.108, "c": 9.182}, "sites": [["Al", "8d", 0.1203, 0.2503, 0.0357], ["W", "4c", 0, 0.5228, 0.25], ["W", "8d", 0.145, 0.1003, 0.3781], ["O", "8d", 0.0195, 0.1787, 0.422], ["O", "8d", 0.0616, 0.3668, 0.8858], ["O", "8d", 0.0989, 0.4081, 0.1697], ["O", "8d", 0.1398, 0.0938, 0.9038], ["O", "8d", 0.174, 0.1339, 0.1907], ["O", "8d", 0.2435, 0.1794, 0.493]], "relaxed_in": "optB86b-vdW", "starting_structure": "a calculated one from the Materials Project", "before_relaxation": {"space_group": "Pbcn", "cell": {"a": 12.608, "b": 9.087, "c": 9.165}, "sites": [["Al", "8d", 0.1197, 0.2502, 0.035], ["W", "4c", 0, 0.524, 0.25], ["W", "8d", 0.1449, 0.1025, 0.3806], ["O", "8d", 0.02, 0.1808, 0.4262], ["O", "8d", 0.0644, 0.365, 0.8827], ["O", "8d", 0.0966, 0.4091, 0.1653], ["O", "8d", 0.14, 0.0914, 0.9075], ["O", "8d", 0.1708, 0.1366, 0.1924], ["O", "8d", 0.2445, 0.1818, 0.4933]]}}, "values": {"volume_Å3_per_atom": 15.49, "density_g_per_cm3": 5.03, "formation_energy_eV_per_atom": -2.521, "band_gap_eV": 4.49, "least_direct_gap_eV": 4.54, "magnetic_order": "none"}, "notes_on_the_results": {"notes": ["Relaxed Al₂W₃O₁₂: space group Pbcn, 68 atoms in the primitive cell, 15.49 Å³ per atom, 5.03 g/cm³", "Neighbours: Al has 6 O at 1.87 to 1.92 Å [AlO₆ octahedron]. W1 and W2 have 4 O at 1.78 to 1.79 Å [WO₄ tetrahedron]. O1, O2, O3, O4, O5 and O6 have 1 W at 1.78 to 1.79 Å and 1 Al at 1.87 to 1.92 Å (W–O–Al 138 to 177°). The shortest Al–W distance is 3.44 Å.", "Formation energy: −2.521 eV per atom, from fcc Al (space group Fm-3m), bcc W (space group Im-3m) and O₂ molecules.", "Magnetism: no moments survive from a start with parallel spins.", "Band gap (optB86b-vdW): 4.49 eV, indirect, from Γ to a point near k = (0, 0.42, 0). At their nearest, the two edges' k-points lie 0.29 Å⁻¹ apart. The least direct gap is 4.54 eV, at a point near k = (0, 0.17, 0). Here k is in the reciprocal axes of the conventional cell."]}, "run_times": {"this_calculation": ["The learned potential PET-MAD, first guess at the structure, which DFT may not use (68 atoms): 32 s on 4 vCPUs (AMD EPYC).", "VASP, optB86b-vdW single point, 2 runs (68 atoms): 26 min (4 k-points, spin-polarised, light settings) and 33 min (24 k-points) on 32 vCPUs (AMD EPYC).", "The learned potential PET-OMat, finite-difference Hessian to precondition DFT's relaxation (68 atoms): 24 s on 4 vCPUs (AMD EPYC).", "VASP, optB86b-vdW relaxation (68 atoms, 4 k-points, 5 steps): 67 min on 32 vCPUs (AMD EPYC).", "VASP, optB86b-vdW single point with band energies (68 atoms, 8 k-points, bands at 70 k-points): 2.4 h on 32 vCPUs (AMD EPYC).", "Together these used 145 vCPU-hours."]}}